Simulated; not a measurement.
{"formula": "In3GaO6", "space_group": "Cmc2_1", "property": "dielectric response", "method": {"name": "r²SCAN perturbation theory, at 0 K", "program": "dft", "known_error": "In our tests against measurements, in r²SCAN, electronic permittivities of main-group and closed-shell compounds were typically 4% too high (65 crystals), and static ones under 20 were 4% off (85, mostly measured at room temperature)."}, "notes": ["In our tests on crystals that have gaps under 1.5 eV and no Pb or Bi, the electronic permittivity was up to 40% off.", "The indices and the reflectance, at normal incidence, hold well below the gap and above the vibrations, and the polarisability is by Clausius and Mossotti's relation. A single permittivity is a mean over directions, and the single index and the reflectance follow from the mean electronic permittivity. The principal indices are listed lowest first, and the birefringence is their spread.", "Tensors have x along a and y in the plane of a and b, and a Born tensor is that of the atom at its site's listed position, with a row for each direction of the field. An element's sites are numbered in the structure's order.", "The listed frequencies are harmonic, at Γ and transverse, with each degenerate set given once. Stability away from Γ wasn't calculated.", "The remaining notes are on the crystal's structure and ground state.", "The gap of an oxide of Zn, Cd, In or tetravalent Sn in r²SCAN is often half the real one."], "caution": "Some of these results are doubtful; see the notes after them.", "structure": {"cell": {"a": 8.538, "b": 10.866, "c": 5.226}, "sites": [["In", "4a", 0, 0.1008, 0], ["In", "8b", 0.1937, 0.3929, 0.0565], ["Ga", "4a", 0, 0.3061, 0.5945], ["O", "4a", 0, 0.2938, 0.2469], ["O", "4a", 0, 0.4512, 0.7831], ["O", "8b", 0.1588, 0.2278, 0.7785], ["O", "8b", 0.1634, 0.0256, 0.2713]], "relaxed_in": "r²SCAN", "starting_structure": "a calculated one from the Alexandria database"}, "values": {"static_permittivity": 14.2, "electronic_permittivity": 4.44, "ionic_permittivity": 9.73, "refractive_index": 2.11, "principal_refractive_indices": [2.086, 2.105, 2.127], "birefringence": 0.04, "reflectance_below_the_gap": 0.127, "electronic_polarisability_Å3_per_formula_unit": 15.4, "static_permittivity_tensor": [[13.9, 0, 0], [0, 14.8, 0], [0, 0, 13.9]], "electronic_permittivity_tensor": [[4.43, 0, 0], [0, 4.35, 0], [0, 0, 4.52]], "born_charges_e": [{"site": "In1", "mean": 3.4, "tensor": [[3.38, 0, 0], [0, 3.45, -0.07], [0, -0.06, 3.37]]}, {"site": "In2", "mean": 3.43, "tensor": [[3.57, 0.15, 0.23], [0.14, 3.35, 0.13], [0.08, 0.02, 3.39]]}, {"site": "Ga", "mean": 2.71, "tensor": [[2.43, 0, 0], [0, 2.6, -0.2], [0, 0.08, 3.11]]}, {"site": "O1", "mean": -2.17, "tensor": [[-1.93, 0, 0], [0, -1.97, 0.01], [0, 0.02, -2.61]]}, {"site": "O2", "mean": -2.21, "tensor": [[-2.24, 0, 0], [0, -2.27, 0.04], [0, 0.11, -2.11]]}, {"site": "O3", "mean": -2.13, "tensor": [[-2.12, 0.26, 0.05], [0.23, -2.29, -0.12], [0.12, -0.15, -1.97]]}, {"site": "O4", "mean": -2.18, "tensor": [[-2.27, -0.05, -0.18], [-0.03, -1.95, -0.07], [-0.12, -0.07, -2.3]]}], "infrared_active_frequencies_cm-1": [92, 100, 101, 113, 123, 138, 154, 161, 175, 178, 185, 199, 218, 227, 244, 246, 269, 271, 287, 299, 324, 331, 333, 365, 379, 388, 394, 406, 419, 434, 440, 461, 461, 508, 508, 568, 579, 598, 611, 643, 644, 653, 672, 691], "permittivity_that_each_adds": [0.48, 0.93, 0.09, 0.01, 0.04, 0.11, 0.79, 0.0, 0.0, 0.23, 0.44, 0.0, 0.91, 0.01, 0.01, 0.18, 0.1, 0.49, 0.14, 0.41, 0.44, 0.29, 1.02, 0.6, 0.45, 0.02, 0.12, 0.03, 0.83, 0.05, 0.13, 0.0, 0.01, 0.0, 0.01, 0.02, 0.11, 0.02, 0.09, 0.0, 0.07, 0.0, 0.04, 0.01], "other_optical_frequencies_cm-1": [60, 107, 140, 151, 177, 213, 305, 345, 398, 411, 461, 609, 622], "highest_polar_longitudinal_frequency_cm-1": 708}, "ground_state": {"method": "r²SCAN", "program": "dft", "energy_above_hull_meV_per_atom": 83, "magnetic_order": "none"}, "notes_on_the_results": {"notes": ["The least direct gap is only 1.31 eV in r²SCAN, whose gaps are usually too narrow, so the electronic permittivity and the figures that grow with it may be too large. In our tests r²SCAN's ε∞ was 7% above measurement in GaAs, but 29% in Cu₂O, whose band edge has d states.", "Of the 9.73 that the ions add to the mean permittivity, 1.02 comes from the vibration at 333 cm⁻¹ (kinetic energy 67% O, 20% In and 13% Ga), 0.93 from that at 100 cm⁻¹ (62% In, 20% O and 18% Ga) and 0.91 from that at 218 cm⁻¹ (59% O and 40% In). The lowest vibration that adds 0.1 or more is at 92 cm⁻¹ (91% In), and adds 0.48. The polar vibrations' mean frequency, weighted by what each adds and taken over inverse squares, is 183 cm⁻¹.", "The lowest optical vibration's kinetic energy is 78% In and 19% O, and the highest one's 91% O.", "In this method a strain lowers the structure's energy, so it is mechanically unstable, and these values are for it undistorted.", "The remaining notes are on the crystal's structure and ground state.", "Another structure of this formula, one from Alexandria in space group R-3, lies 64 meV per atom below the crystal."]}, "run_times": {"this_property": ["r²SCAN DFPT Γ-point phonons, permittivity and Born charges with their ground state (20 atoms, 90 k-points, further k-points of its own for the field's response): 4.3 min on 16 vCPUs (AMD EPYC)."]}}